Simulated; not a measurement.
{"formula": "La8RuRhIr2", "space_group": "P2/m", "property": "Bader charges", "method": {"name": "r²SCAN, with Bader's analysis of the density", "program": "our DFT code", "known_error": "In our tests on over 100 crystals, our DFT code's and VASP's mean charges of an element differed by 0.01 e in the median, and by about 0.3 e at most, in perchlorates, where our DFT code's match a calculation with all the electrons."}, "notes": ["Sites are numbered by element in the order of the structure's list, and are given only where an element's atoms differ by 0.05 e or more.", "A Bader charge is not an oxidation state: in a salt it's usually smaller, and in an alloy it also counts how the atoms share the space.", "Our own script averages the atoms' charges, and gives any maximum of the density on a bond between two like atoms of a non-metal or metalloid to those atoms.", "Electrons between the atoms, as in an electride, count as an atom's unless the density has a maximum there.", "The values leave out spin–orbit coupling."], "values": {"mean_charges_e": {"La": 1.08, "Ru": -2.1, "Rh": -2.04, "Ir": -2.25}, "charges_of_unlike_sites_e": {"La1": 1.09, "La2": 1.11, "La3": 1.06}, "mean_basin_volumes_Å3": {"La": 30.7, "Ru": 36.5, "Rh": 36.8, "Ir": 38.8}}, "structure": {"cell": {"a": 6.763, "b": 8.604, "c": 6.815, "beta": 89.96}, "sites": [["La", "2m", 0.2795, 0, 0.3261], ["La", "2n", 0.2829, 0.5, 0.3292], ["La", "4o", 0.2165, 0.2461, 0.8285], ["Ru", "1a", 0, 0, 0], ["Rh", "1b", 0, 0.5, 0], ["Ir", "2l", 0.5, 0.2503, 0.5]], "relaxed_in": "r²SCAN", "starting_structure": "a calculated one from the Alexandria database"}, "ground_state": {"method": "r²SCAN", "program": "our DFT code", "energy_above_hull_meV_per_atom": 15, "magnetic_order": "none"}, "run_times": {"this_property": ["Our DFT code, r²SCAN single point with Bader charges (12 atoms, 216 k-points): 26 s on 16 vCPUs (AMD EPYC)."]}}